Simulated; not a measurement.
{"formula": "Hg3Se2Cl2", "space_group": "I2_13", "property": "spin–orbit splittings at the band edges", "method": {"name": "r²SCAN with spin–orbit coupling", "program": "dft", "known_error": "In our tests on 11 semiconductors with no atom heavier than tellurium, r²SCAN's split-off energies were typically 5% under the measured ones (in Carrier and Wei, arXiv:cond-mat/0403409), while its gaps are usually too narrow, and its spin splittings have had only one test against measurement (Sakano et al., arXiv:1205.3005)."}, "notes": ["The bands, and so the gap, were made self-consistent with spin–orbit coupling, with no atom moved.", "Coordinates of k are in the reciprocal axes of the conventional cell.", "The remaining notes are on the crystal's structure and ground state.", "The gap in r²SCAN+rVV10 is typically 20 to 30% too narrow, by our tests."], "values": {"r²SCAN_gap_without_the_coupling_eV": 2.26, "r²SCAN_gap_with_the_coupling_eV": 2.24, "valence_top_at": "near k = (0.46, 0.37, 0)", "conduction_bottom_at": "Γ", "valence_spin_splitting_meV": 4, "conduction_spin_splitting_meV": 0, "conduction_spin_splitting_coefficient_α_eV_Å": "under 0.05"}, "measured": ["Measured: band gap 3.2 eV (diffuse reflectance).", "Measured: band gap 3.2 eV."], "structure": {"cell": {"a": 9.058}, "sites": [["Hg", "12b", 0.3084, 0, 0.25], ["Se", "8a", 0.2768, 0.2768, 0.2768], ["Cl", "8a", 0.0189, 0.0189, 0.0189]], "relaxed_in": "r²SCAN+rVV10", "starting_structure": "a measured one from the Crystallography Open Database"}, "ground_state": {"method": "r²SCAN+rVV10", "program": "dft", "energy_above_hull_meV_per_atom": 0, "magnetic_order": "none"}, "notes_on_the_results": {"notes": ["Without the coupling, neither edge is a threefold level that lies clear of the other bands, so no split-off energy is given.", "Spins at the valence edge: the band's two branches lie 3.6 meV apart. The edge lies 0.091 Å⁻¹ from N, where time reversal makes them meet, and 3.6 meV higher than the band there. That is more than the splitting, so the edge has been moved by something else, and no linear coefficient describes it.", "Spins at the conduction edge: the band's two branches lie within 1 meV of each other. Near Γ they have no splitting that is linear in k, or one with a coefficient under 0.05 eV Å. The fit gives about 0.025, which is too small to be resolved here."]}, "run_times": {"this_property": ["r²SCAN single point, 2 runs (14 atoms): 10 s (3×3×3 k-mesh) and 23 s (5×5×5 k-mesh) on 4 vCPUs (Intel Xeon).", "r²SCAN single point with band energies, 2 runs (14 atoms, 3×3×3 k-mesh): 20 s (bands at 9 k-points) and 23 s (bands at 22 k-points) on 4 vCPUs (Intel Xeon).", "r²SCAN+SOC single point with band energies (14 atoms, 3×3×3 k-mesh, with a search for the band edges over many further k-points): 42 s on 16 vCPUs (AMD EPYC).", "Together these used 16 vCPU-minutes."]}}